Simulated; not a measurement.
{"what": "Modifying a surface, as before an etch: added H, on bare amorphous InGaZnO₄", "coverage": "6 H atoms in the cell, which is 5.2 per nm²", "series": "The coverage changes, through 4, 6, 8, 14 and 18 in the cell.", "method": "Plane-wave PAW DFT in our DFT code, with a smooth cutoff centred on 570 eV, a Γ-centred 2×2 mesh, a dipole correction, and Gaussian smearing of 0.02 eV, extrapolated to zero. Slabs and gases were relaxed in r²SCAN+rVV10. RPBE, rev-vdW-DF2 and HSE06 are single points on the r²SCAN+rVV10 structures and lattice, and of those only rev-vdW-DF2 has dispersion. The cell keeps the untreated lattice, so a modified layer can be strained. Energies have no zero-point, thermal or spin–orbit terms, and none is a barrier. Each slab's energy had a search for lower electronic states, spin-polarised ones included (a lighter one in HSE06). Each gas is the lowest of a few shapes, in each functional's own lowest spin, which needn't be the measured ground state.", "starting_surface": "Ga₁₂In₁₂Zn₁₂H₆O₅₁, over 116.4 Å². The slab was cut from a glass that the learned potential PET-MAD-S 1.6 quenched from the melt, and that r²SCAN+rVV10 relaxed to zero stress. Its lower part is held, and carries three split water molecules. That potential placed the water, and annealed the slab, and r²SCAN+rVV10 then chose among several forms. This is one patch of 1.2 nm² of one glass, whose sites differ from each other and from other patches'.", "search": "Basin hopping with short anneals, on the learned potentials PET-MAD-XS and PET-MAD-S (1.6), which have no spin, tried 4,549 structures, with the added atoms on the surface, in its bonds and beneath it. From the lowest, 400 more were tried on another learned potential. The lowest structures at a neighbouring coverage (after a further search) were also tried here, first on a learned potential. The surface's own atoms could move, but none was added or lost. A structure didn't count if a molecule had come off (but for a hydride that hydrogen bonds hold), if two like added atoms had bonded, if one lay among the held atoms, or if it stood over 6 Å above the starting top. DFT calculated 20 of them and relaxed 16, with PET-MAD-S choosing the optimiser's steps. The lowest in this cell needn't be the real surface's form, nor one that it can reach.", "known_errors": "This surface's values haven't been checked against measurements. On elemental metals, r²SCAN+rVV10 overbound 14 measured adatoms by a mean 12% of their bonds (0.41 eV), and RPBE erred by 5%. Against nine measured enthalpies of reactions among main-group gases, the bare electronic energies were off by a mean 2% (0.16 eV) in r²SCAN+rVV10, 8% in RPBE, 5% in rev-vdW-DF2 and 2% in HSE06. Against four of tungsten's fluorides, which also lack spin–orbit coupling, r²SCAN+rVV10 overbound by a mean 7% (0.9 eV). Removal energies haven't been checked against measurements, and aren't etch rates. They can jump by several eV between coverages, with how well the hole heals. Of about 1,600 whose remaining atoms another calculation also reached, a fifth were over 10% lower with the rest in its lowest known form. RPBE's removal energies can be far below the others'. In one test each on Si, TiN and HfO₂, relaxing the slabs in RPBE at its own volume raised them by 1, 5 and 19% (up to 0.65 eV), which closed under a fifth of that difference. A second search, twice as hard and from another seed, ended over 0.05 eV a cell above or below the first in 3 of 78 plain overlayers, and in 33 of 76 rebuilt layers. Those 33 differed by a median 3% of the mean reaction energy (0.04 eV), and four by over 10%. On the same structures and one k-point, VASP differed from our DFT code by a mean 0.7% in both 173 reaction energies (0.01 eV) and 100 removal energies (0.03 eV). Lower structures can still have been missed. A rebuilt layer's shift of levels depends on the structure that its search ended in, which all the methods share. In 76 such layers a second search moved it by a mean 22% (0.24 eV) in r²SCAN+rVV10, and by up to 2 eV, with a change of sign. It moved 78 plain overlayers' shifts by a mean 4%, and seven of those by 0.05 to 0.5 eV.", "lowest_structure_in_r²SCAN+rVV10": "Back bonds broken in the cell: 7. Added atoms that lie beneath a neighbour, other than H on N, O or a halogen: 0. Atoms other than H, N, O, S and halogens that lie over 1.2 Å from the starting places that they best match: 1 Ga (up to 1.7 Å) and 1 In (up to 1.4 Å). New bonds among the surface's own atoms: 2 Ga–O, 1 In–O and 3 Zn–O.", "reaction_energies_eV (negative is downhill)": [{"reaction": "1/2 H₂(g) → H(surface)", "mean_from_the_starting_surface": {"r²SCAN+rVV10": -0.62, "RPBE": -0.41, "rev-vdW-DF2": -0.58, "HSE06": -0.58}, "methods_on_its_sign": "they agree", "mean_from_4_to_6_in_the_cell": {"r²SCAN+rVV10": -0.18, "RPBE": 0.17, "rev-vdW-DF2": -0.07, "HSE06": -0.08}}, {"reaction": "H(g) → H(surface)", "mean_from_the_starting_surface": {"r²SCAN+rVV10": -2.96, "RPBE": -2.7, "rev-vdW-DF2": -3.01, "HSE06": -2.85}, "methods_on_its_sign": "they agree"}], "taking_off_an_atom": {"about": "The energy to take one atom of the surface into the gas, alone or with ligands from within 5 Å. PET-MAD-S ranked up to 12 unlike atoms that have enough within that reach, mostly with only their own and the nearest others, and DFT relaxed what the easiest of those left behind. That had no further search, so each value is an upper bound on its reaction's energy in this cell. A lone atom was taken from a modified site. Bonds and moves are net changes, since a like atom can drop into the hole. Only these products were tried.", "from_this_surface": [{"leaves_as": "H₂O(g)", "its_unpaired_electrons_in_r²SCAN+rVV10": 0, "energy_eV": {"r²SCAN+rVV10": 1.83, "RPBE": 0.89, "rev-vdW-DF2": 1.44, "HSE06": 1.46}, "methods_on_the_sign": "they agree", "bonds_cut": {"Ga–O": 2, "Zn–O": 1, "Ga–H": 1, "O–H": 1}, "net_bonds_gained_by_the_rest": {"Ga–Zn": 1, "Ga–O": 1}, "its_ligands": "It had none of its 2 ligands, and took 2 from other atoms.", "atoms_tried": 12, "largest_move_of_the_rest_Å": 1.03}]}, "the_modified_layer": {"about": "All in r²SCAN+rVV10, as means over each group. For the surface's own atoms, two numbers are the values before and after the modification. Bonds are judged by distance. A back bond joins two of the starting surface's atoms, other than H and terminal groups, and counts as broken once it's 25% longer or another atom has gone into it. ICOHP (more negative for a stronger covalent bond, and not a bond energy) and the bond order ICOBI come from our DFT code's own, still provisional projection, and compare only between bonds of the same elements. Bader's charges are left out where their basins are in doubt. Löwdin's depend on the projection, and show only trends.", "added_atoms": [{"atoms": "4 H, bonded to 1 O", "height_over_those_Å": 0.39, "Bader_charge_e": 0.59, "Löwdin_charge_e": 0.4, "H–O": {"length_Å": 0.969, "ICOHP_eV": -9.36, "ICOBI": 0.78}}, {"atoms": "2 H, bonded to 1 Ga", "height_over_those_Å": 1.03, "Bader_charge_e": -0.36, "Löwdin_charge_e": -0.12, "H–Ga": {"length_Å": 1.537, "ICOHP_eV": -6.07, "ICOBI": 0.84}}], "lowest_and_highest_added_atom_over_the_starting_top_Å": [-2.52, 0.55], "mean_distance_to_the_nearest_like_added_atom_Å": {"H": 3.3}, "the_surface's_atoms": [{"atoms": "2 Ga, bonded to 1 H of the added atoms", "rise_Å": 0.18, "Bader_charge_e": [1.92, 1.68], "change_of_Löwdin_charge_e": -0.26, "back_bonds_an_atom": {"before": 4.0, "kept": 3.0, "broken": 1.0}, "kept_back_bonds": {"to": "O", "length_Å": [1.865, 1.894], "ICOHP_eV": [-5.82, -5.45], "ICOBI": [0.616, 0.596]}}, {"atoms": "4 O, bonded to 1 H of the added atoms", "rise_Å": -0.15, "Bader_charge_e": [-1.25, -1.27], "change_of_Löwdin_charge_e": 0.03, "back_bonds_an_atom": {"before": 2.5, "kept": 1.2, "broken": 1.2, "new": {"Zn": 0.2, "Ga": 0.2}}, "kept_back_bonds": {"to": "Ga, Zn", "length_Å": [1.846, 1.896], "ICOHP_eV": [-5.56, -4.95], "ICOBI": [0.632, 0.522]}}], "broken_back_bonds_in_the_cell": 7}, "levels_eV": {"about": "The edges are the highest filled and lowest empty levels on the mesh, from the vacuum over the top face. The whole slab's are often states of its untreated back, so the upper half's take only levels with a third or more of their weight above about the starting slab's middle, and can jump by 1 eV or more as a level crosses that share. They are a thin slab's, which may be surface states, and aren't the bulk's ionisation energy or electron affinity.", "edges": {"r²SCAN+rVV10": {"before": {"whole_slab": [-7.22, -5.3], "upper_half": [-7.22, -5.3]}, "after": {"whole_slab": [-5.47, -4.28], "upper_half": [-5.47, -4.28]}}, "HSE06": {"before": {"whole_slab": [-8.01, -4.99], "upper_half": [-8.01, -4.99]}, "after": {"whole_slab": [-5.68, -3.99], "upper_half": [-5.68, -3.99]}}}, "rise_of_the_vacuum_level_over_the_held_atoms'_potential": {"r²SCAN+rVV10": -0.9, "RPBE": -0.89, "rev-vdW-DF2": -0.98, "HSE06": -0.91}}, "other_structures": {"others_that_r²SCAN+rVV10_relaxed_to_within_0.01_to_0.2_eV_a_cell": 4, "some_with_other_sites_or_bonds (which needn't be the next lowest)": [{"r²SCAN+rVV10_energy_above_this_one_eV_a_cell": 0.07, "added_atoms": "5 H bonded to 1 O; 1 H bonded to 1 Ga. Broken bonds of the surface's own: 6. New ones: 4."}, {"r²SCAN+rVV10_energy_above_this_one_eV_a_cell": 0.12, "added_atoms": "5 H bonded to 1 O; 1 H bonded to 1 Ga. Broken bonds of the surface's own: 7. New ones: 4."}]}, "structure": {"about": "Relaxed in r²SCAN+rVV10, in Cartesian Å, and without its 48 deepest atoms.", "cell": [[10.829, 0.0, 0.0], [0.318, 10.751, 0.0], [0.0, 0.0, 31.0]], "added": ["H 9.98 9.54 13.91", "H 7.64 1.93 13.06", "H 6.12 9.66 12.80", "H 8.00 4.89 12.19", "H 2.72 4.23 11.80", "H 8.65 6.21 10.83"], "others": ["O 9.47 9.56 13.09", "In 1.04 2.34 13.00", "O 8.49 2.15 12.64", "O 10.78 6.81 12.59", "O 3.12 3.36 11.97", "Zn 9.17 0.44 11.93", "Ga 9.67 8.11 11.90", "Zn 1.68 7.45 11.84", "O 2.81 8.88 11.78", "Ga 6.89 9.37 11.51", "O 10.76 3.53 11.49", "Ga 7.98 3.55 11.42", "Ga 10.80 5.32 11.42", "O 0.16 0.90 11.37", "O 8.00 7.89 11.23", "O 6.28 2.86 11.08", "Zn 1.58 10.16 11.01", "O 1.73 5.72 10.97", "O 7.96 10.75 10.81", "Ga 4.48 3.17 10.75", "O 10.82 8.89 10.66", "O 9.44 5.94 10.32", "Zn 4.00 8.79 10.28", "O 5.88 8.74 10.05", "O 4.35 1.55 9.86", "In 10.57 2.17 9.73", "O 8.72 3.26 9.64", "In 6.57 1.33 9.59", "O 4.30 4.51 9.52", "O 2.69 10.30 9.34", "Ga 7.08 7.61 9.18", "O 7.10 5.76 9.17", "In 2.55 5.51 9.14", "Ga 10.22 9.30 9.00", "O 3.33 7.46 8.93", "Ga 2.91 1.23 8.77", "Ga 8.72 4.99 8.68", "O 1.51 2.50 8.63", "O 10.02 0.34 8.55", "O 8.76 8.28 8.36", "Zn 5.77 4.60 8.26", "O 10.44 5.35 8.11", "Zn 2.42 8.98 7.97", "O 6.47 2.80 7.96", "O 6.61 0.12 7.95"]}, "run_times": ["r²SCAN+rVV10 relaxation of the starting surface in our DFT code, with other functionals' single points (93 atoms): 1,005 s on 16 vCPUs (Intel Xeon).", "r²SCAN+rVV10 relaxations of a gas in our DFT code, with other functionals' single points, 3 runs (1 to 3 atoms): 29 to 800 s each on 8 vCPUs (AMD EPYC).", "relaxations with the treatment undone, on the learned potential PET-MAD-S (1.6): 60 s on 16 vCPUs (AMD EPYC).", "HSE06 single points in our DFT code, from r²SCAN+rVV10's states (93 atoms): 36 s on one H200.", "basin hopping on the learned potentials PET-MAD-XS and PET-MAD-S (1.6), 3 runs (99 atoms): 787 to 1,660 s each on 16 vCPUs (AMD EPYC).", "random changes to structures, with no calculation, 2 runs: 5 to 6 s each on 4 vCPUs (Intel Xeon).", "relaxations with a learned potential, and not DFT, 3 runs (99 atoms): 1 to 32 s each on one shared H100.", "r²SCAN+rVV10 relaxations of a coverage's candidates in our DFT code, with other functionals' single points (99 atoms): 4,086 s on 16 vCPUs (AMD EPYC).", "r²SCAN+rVV10 relaxations of the surfaces that products leave behind, in our DFT code, with other functionals' single points (96 atoms): 3,174 s on 16 vCPUs (Intel Xeon).", "HSE06 single points in our DFT code, from r²SCAN+rVV10's states (99 atoms): 2,410 s on 32 vCPUs (Intel Xeon)."]}